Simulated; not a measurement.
{"property": "how strain changes a point defect's energies", "host": "C11b MoSi2", "formula": "MoSi2", "defect": "Ge on a site of Mo", "symbol": "Ge_Mo", "method": "Plane-wave PAW DFT, in a supercell of 108 sites with 6×6×4 k-points, Methfessel–Paxton smearing of 0.2 eV and the defect's own symmetry, at 0 K and without vibrations, dispersion or spin–orbit coupling. It started on that site and was rattled and relaxed, and no other site was searched. PBEsol relaxed the atoms to 0.005 eV/Å without strain, and to 0.01 at each strain of the series. r²SCAN and RPBE each moved the atoms again, without strain. Each method has its own lattice and elastic constants, and its cutoff's middle is 390 eV in PBEsol, 450 eV in r²SCAN and 390 eV in RPBE. Each relaxed cell was searched for lower electronic states of that symmetry. A strained one starts from the unstrained structure and magnetic order, so another form may come lower under strain. Dipoles come from the stress less the perfect supercell's, averaged over the defect's own symmetry.", "known_error": "On about 4×4×4 k-points the main method (PBEsol, or RPBE in Fe, Co and Ni) missed 63 measured volumes of solutes and vacancies in elemental metals by just over 25% of their mean size on average, with every clear sign right, which narrowly fails a mark that was set beforehand. It was worst in iron and for both vacancies that were checked, whose contractions came out about twice the measured ones. No compound was checked. The series' departures from straight lines depend on the k-mesh, and are unsure.", "definitions": "Strain and stress are positive in tension. The conventional cell's a lies along x and its b in the plane of x and y, and tensors are listed as xx, yy, zz, yz, xz and xy. The elastic dipole is minus the formation energy's slope in the strain, with the atoms' chemical potentials fixed. The relaxation volume is that energy's slope in the pressure, where 1 Å³ is 6.24 meV/GPa. It's the crystal's change of volume at a fixed number of sites. An atom's listed neighbours are only its nearest, and may leave out bonds that are over about a tenth longer. Under biaxial strain the crystal is a film on the named plane with a free face, and under uniaxial stress a bar along the named direction with free sides, both by linear elasticity.", "notes": ["In this host the slopes under biaxial strain or uniaxial stress may depend on the k-mesh. In three of eight repeats on a finer k-mesh in non-cubic metals, a single defect's slope under biaxial strain or uniaxial stress moved by 12 to 17%, while its volume held."], "host_crystal": {"space_group": "I4/mmm", "a_b_c_Å": {"PBEsol": [3.19, 3.19, 7.82], "r²SCAN": [3.202, 3.202, 7.818], "RPBE": [3.231, 3.231, 7.904]}, "volume_per_atom_Å3": {"PBEsol": 13.27, "r²SCAN": 13.36, "RPBE": 13.75}, "bulk_modulus_GPa": {"PBEsol": 219, "r²SCAN": 218, "RPBE": 198}, "elastic_constants_in_PBEsol_GPa": {"C11": 416, "C12": 121, "C13": 95, "C33": 523, "C44": 206, "C66": 201}}, "structure_in_PBEsol": {"point_group_within_0.04_Å": "4/mmm", "in_words": "One Ge has 10 Si at 2.69 to 2.70 Å, and lies on a site of Mo, which in the perfect crystal has 10 neighbours at a mean 2.60 Å.", "nearest_atoms_Å": ["Ge 0.00 0.00 0.00", "Si 0.00 0.00 2.69", "Si 0.00 0.00 -2.69", "Si 1.67 -1.67 -1.31", "Si 1.67 -1.67 1.31", "Si -1.67 1.67 -1.31", "Si -1.67 1.67 1.31", "Si -1.67 -1.67 -1.31", "Si -1.67 -1.67 1.31", "Si 1.67 1.67 -1.31", "Si 1.67 1.67 1.31"]}, "Bader_charges_and_volumes_in_PBEsol": "Ge -0.06 e and 14.8 Å³; the perfect host's Mo +0.04 e and 14.7 Å³; the perfect host's Si -0.02 e and 12.6 Å³", "elastic_dipole_eV": {"PBEsol": [12.8, 12.8, 7.0, 0.0, 0.0, 0.0], "r²SCAN": [13.7, 13.7, 3.7, 0.0, 0.0, 0.0], "RPBE": [12.9, 12.9, 8.1, 0.0, 0.0, 0.0]}, "relaxation_volume_Å3": {"PBEsol": 8.1, "r²SCAN": 8.0, "RPBE": 9.3}, "slopes_of_the_formation_energy": {"meV_per_%_of_biaxial_strain": {"(0 0 1)": {"PBEsol": -230, "r²SCAN": -261, "RPBE": -229}}, "meV_per_%_of_strain_under_uniaxial_stress": {"[1 0 0]": {"PBEsol": -85, "r²SCAN": -99, "RPBE": -86}}}, "agreement_of_the_methods": "Each of the defect's volumes and slopes has 3 methods. Of the 3 that aren't close to zero, they agree on every sign, and their range is a median 14% of the largest size.", "series_in_PBEsol": {"hydrostatic_pressure": {"volume_change_%": [-1.5, 0.0, 1.5], "pressure_GPa": [3.39, 0.0, -3.16], "defect": {"change_in_formation_energy_meV": [163, 0, -170], "mean_distance_from_Ge_to_its_10_nearest_Si_Å": [2.681, 2.698, 2.716]}}, "biaxial_strain_on_(0 0 1)": {"strain_%": [-2.0, -1.0, 0.0, 1.0, 2.0], "stress_GPa": [-10.84, -5.22, 0.0, 4.82, 9.27], "volume_change_per_unit_strain": 1.64, "defect": {"change_in_formation_energy_meV": [374, 208, 0, -253, -554], "mean_distance_from_Ge_to_its_10_nearest_Si_Å": [2.658, 2.678, 2.698, 2.718, 2.738]}}, "uniaxial_stress_along_[1 0 0]": {"strain_%": [-1.0, 0.0, 1.0], "stress_GPa": [-3.78, 0.0, 3.65], "volume_change_per_unit_strain": 0.61, "defect": {"change_in_formation_energy_meV": [68, 0, -100], "mean_distance_from_Ge_to_its_10_nearest_Si_Å": [2.69, 2.698, 2.705]}}}, "run_times": ["PBEsol relaxation, in the DFT code (108 atoms): 16 s on 32 vCPUs (AMD EPYC).", "PBEsol relaxation and search for lower states of the perfect supercell, in the DFT code (108 atoms): 67 s on 32 vCPUs (AMD EPYC).", "PBEsol relaxation and search for lower states, in the DFT code (108 atoms): 233 s on 32 vCPUs (Intel Xeon).", "PBEsol relaxations and searches for lower states under strain of the perfect supercell, in the DFT code, 3 runs (108 atoms): 133 to 243 s each on 32 vCPUs (AMD EPYC).", "PBEsol relaxations and searches for lower states under strain, in the DFT code, 3 runs (108 atoms): 248 to 473 s each on 32 vCPUs (AMD EPYC, Intel Xeon).", "r²SCAN relaxation and search for lower states of the perfect supercell, in the DFT code (108 atoms): 162 s on 32 vCPUs (AMD EPYC).", "r²SCAN relaxation and search for lower states, in the DFT code (108 atoms): 233 s on 32 vCPUs (Intel Xeon).", "RPBE relaxation and search for lower states of the perfect supercell, in the DFT code (108 atoms): 75 s on 32 vCPUs (AMD EPYC).", "RPBE relaxation and search for lower states, in the DFT code (108 atoms): 116 s on 32 vCPUs (AMD EPYC)."]}